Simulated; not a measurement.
{"formula": "RbPuSnS3", "space_group": "P2_1/m", "property": "band gap", "method": {"name": "HSE06, without phonons or spin–orbit coupling", "program": "dft", "known_error": "We have no test on such magnets, and in our tests on four magnetic dioxides of actinides HSE06 missed the measured gap by 0.3 eV on average."}, "notes": ["Spin–orbit coupling, which is left out, splits a partly filled f shell, and may change this gap markedly.", "The remaining notes are on the crystal's structure and ground state.", "A partly filled 5f shell has several states in r²SCAN, and a calculation can end in one that is up to 0.1 eV per atom above the lowest, with another gap and another ranking of the magnetic orders.", "r²SCAN puts the filled 5f levels of plutonium too high and the empty ones too low, so the real gap may be much wider than r²SCAN's.", "r²SCAN+rVV10 can choose the wrong magnetic order, or give one to a crystal that really has none."], "caution": "The crystal's structure or ground state is in some doubt; see the notes after the results.", "values": {"band_gap_eV": 1.68, "gap_type": "direct", "valence_top_at": "Γ", "conduction_bottom_at": "Γ", "least_direct_gap_eV": 1.68, "band_gap_with_spin_orbit_eV": null}, "structure": {"cell": {"a": 8.36, "b": 4.083, "c": 11.329, "beta": 107.1}, "sites": [["Rb", "2e", 0.2175, 0.25, 0.2529], ["Pu", "2e", 0.6393, 0.25, 0.15], ["Sn", "2e", 0.1559, 0.25, 0.5623], ["S", "2e", 0.1158, 0.25, 0.7745], ["S", "2e", 0.5976, 0.25, 0.8997], ["S", "2e", 0.6381, 0.25, 0.3997]], "relaxed_in": "r²SCAN+rVV10", "starting_structure": "a calculated one from the Alexandria database"}, "ground_state": {"method": "r²SCAN+rVV10", "program": "dft", "energy_above_hull_meV_per_atom": 42, "band_gap_eV": 0.65, "band_gap_with_spin_orbit_eV": 0.47, "magnetic_order": "ferromagnetic", "kind_of_order_is_decided_in_this_method": false}, "notes_on_the_results": {"notes": ["Both edges belong to the majority spin.", "HSE06 with spin–orbit coupling isn't set up here for magnets. The change that the coupling makes in r²SCAN+rVV10 would leave a gap of 1.49 eV, but what it does to this partly filled shell there needn't hold in HSE06.", "The remaining notes are on the crystal's structure and ground state.", "The ground state's moments on plutonium are the spins alone, without the orbital moments that spin–orbit coupling brings. The real moments on plutonium, and their order, may be quite different, or they may vanish.", "The magnetic order is undecided, since an order that lay near or below parallel spins in rougher runs has no final run on this structure.", "A distortion to a lower symmetry shifts atoms by up to 0.01 Å, which is averaged out in the structure that is given."]}, "run_times": {"this_property": ["HSE06 single point with band energies, 2 runs (12 atoms, 24 k-points, bands at 8 k-points, spin-polarised): 11 to 38 min each on 16 vCPUs (AMD EPYC).", "PBEsol+U single point, 2 runs (12 atoms, 8 k-points, spin-polarised): 25 s to 4.0 min each on 4 vCPUs (Intel Xeon).", "PBEsol+U search for the lowest filling of the orbitals (12 atoms, 8 k-points, spin-polarised, light settings): 5.3 min on 4 vCPUs (Intel Xeon).", "Together these used 14 vCPU-hours."]}}